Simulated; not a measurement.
{"formula": "Ca2Ga2Sn2O9", "space_group": "Pbcn", "property": "refractive index and optical absorption", "method": {"name": "r²SCAN by independent particles, moved to HSE06's gap, without excitons, local fields, phonons or spin–orbit coupling", "program": "dft", "known_error": "In our tests on 54 crystals with direct gaps over 1.2 eV, it missed the refractive index measured below the gap by 3% on average, while Abbe numbers were about a quarter too high, and absorption near the edge was often only half the measured."}, "notes": ["The remaining notes are on the crystal's structure and ground state.", "The gap in r²SCAN is typically 20 to 30% too narrow, by our tests."], "structure": {"cell": {"a": 8.975, "b": 5.558, "c": 15.225}, "sites": [["Ca", "8d", 0.0693, 0.1359, 0.1481], ["Ga", "8d", 0.1525, 0.3101, 0.5262], ["Sn", "8d", 0.1557, 0.3636, 0.8324], ["O", "4c", 0, 0.4788, 0.25], ["O", "8d", 0.0237, 0.2143, 0.9251], ["O", "8d", 0.1582, 0.3115, 0.4048], ["O", "8d", 0.1679, 0.0348, 0.7722], ["O", "8d", 0.2232, 0.4159, 0.0768]], "relaxed_in": "r²SCAN", "starting_structure": "a guess, made by putting other elements into another crystal's structure, and relaxing or resizing it with learned potentials"}, "values": {"refractive_index_at_long_wavelengths": 1.84, "electronic_permittivity": 3.39, "refractive_index_at_589_nm": 1.87, "refractive_index_at_589_nm_by_polarisation": {"along a": 1.86, "along b": 1.89, "along c": 1.87}, "birefringence_at_long_wavelengths": 0.021, "birefringence_at_589_nm": 0.021, "abbe_number": 39, "onset_of_direct_absorption_at_1_per_μm_eV": 4.53, "onset_above_band_gap_eV": 0.29, "onset_of_direct_absorption_at_10_per_μm_eV": 5.23, "direct_absorption_at_589_nm_per_μm": 0, "efficiency_of_an_ideal_solar_cell_0.5_μm_thick_by_direct_absorption_percent": 0.0}, "ground_state": {"method": "r²SCAN", "program": "dft", "energy_above_hull_meV_per_atom": 0, "magnetic_order": "none"}, "notes_on_the_results": {"notes": ["Every transition is moved up by 1.06 eV, which makes the least direct gap 4.24 eV, as in HSE06. That is also its band gap.", "The transition across r²SCAN's least direct gap, at Γ, is weak: its Kane energy 2|p|²/m is 0.40 eV, as a mean over polarisations (1.2 along a, 0.00 along b and 0.00 along c). The first transition at that point whose mean Kane energy is 1 eV or more lies 0.29 eV higher.", "Some polarisation reaches 1 per μm at 4.40 eV, and at 4.63 eV all of them do, a spread of 0.22 eV. By axis, it is first reached at 4.40 eV along a, 4.63 eV along b and 4.54 eV along c.", "The onsets share the error of HSE06's gap. In our tests on crystals other than halides to which it gave 4 to 6 eV, HSE06 missed 14 measured band gaps by 0.4 eV on average, nearly always too narrow, and 28 edges of absorption by as much, either way."]}, "run_times": {"this_property": ["HSE06 single point with band energies (60 atoms, 8 k-points, bands at 4 k-points): 39 s on 32 vCPUs (AMD EPYC).", "r²SCAN single point with independent-particle optics (60 atoms, 30 k-points, 464 bands, k·p interpolation between the k-points): 2.9 min on 16 vCPUs (Intel Xeon).", "r²SCAN single point with independent-particle optics (60 atoms, 30 k-points, 1 k-point for the optics, 130 empty bands): 48 s on 16 vCPUs (AMD EPYC).", "Together these used 79 vCPU-minutes."]}}